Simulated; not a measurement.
{"formula": "HfNb5", "space_group": "Cmmm", "property": "Bader charges", "method": {"name": "r²SCAN, with Bader's analysis of the density", "program": "our DFT code", "known_error": "In our tests on over 100 crystals, our DFT code's and VASP's mean charges of an element differed by 0.01 e in the median, and by about 0.3 e at most, in perchlorates, where our DFT code's match a calculation with all the electrons."}, "notes": ["Sites are numbered by element in the order of the structure's list, and are given only where an element's atoms differ by 0.05 e or more.", "A Bader charge is not an oxidation state: in a salt it's usually smaller, and in an alloy it also counts how the atoms share the space.", "Our own script averages the atoms' charges, and gives any maximum of the density on a bond between two like atoms of a non-metal or metalloid to those atoms.", "Electrons between the atoms, as in an electride, count as an atom's unless the density has a maximum there.", "The values leave out spin–orbit coupling."], "structure": {"cell": {"a": 4.699, "b": 10.027, "c": 4.745}, "sites": [["Hf", "2a", 0, 0, 0], ["Nb", "2c", 0.5, 0, 0.5], ["Nb", "4i", 0, 0.3256, 0], ["Nb", "4j", 0, 0.1723, 0.5]], "relaxed_in": "r²SCAN", "starting_structure": "a calculated one from the Alexandria database"}, "values": {"mean_charges_e": {"Hf": 0.72, "Nb": -0.14}, "charges_of_unlike_sites_e": {"Nb1": -0.09, "Nb2": -0.17, "Nb3": -0.14}, "mean_basin_volumes_Å3": {"Hf": 16.7, "Nb": 19.0}}, "ground_state": {"method": "r²SCAN", "program": "our DFT code", "energy_above_hull_meV_per_atom": 43, "magnetic_order": "none"}, "run_times": {"this_property": ["Our DFT code, r²SCAN single point with Bader charges (6 atoms, 864 k-points): 24 s on 4 vCPUs (AMD EPYC)."]}}